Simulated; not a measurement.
{"formula": "W2MoSe2S4", "space_group": "P-6m2", "property": "point defect", "of": {"defect": "Mn on W's site"}, "method": {"name": "r²SCAN+rVV10 supercell at one k-point, searched from several starting structures in PBEsol, corrected for its size, and set against HSE06's band edges", "program": "VASP 6.6.1, with our DFT code for the band edges and the permittivity, and pydefect 0.10.1 for the correction", "known_error": "Twenty-nine levels of Ti to Cu, nearly all in tetrahedral semiconductors, were 0.2 eV from measured ones on average, but both in gaps of over 3.5 eV were 0.8 too high; formation energies were 0.5 eV off for Schottky and Frenkel pairs, nearly all in halides, and a like calculation of neutral oxygen vacancies was 0.8 eV off."}, "notes": ["Charges from +3 to −1 were calculated, in a supercell of 81 atoms whose images lie 9.6 Å apart. There, at one mean-value k-point, away from Γ, VASP relaxed 26 defect structures with PBEsol, and then, with r²SCAN+rVV10, the best at each charge that the defect held. A relaxation stops, often at its first step in the second functional, once it is predicted to gain under 4 meV more in the first or 8 meV in the second, and that gain is counted. One that runs out of steps may have up to 50 meV left. The size correction (after Kumagai and Oba) uses a static permittivity of 5.1 to 14.0 by axis.", "Where Mn has a partly filled d or f shell, its levels are less sure, since r²SCAN misplaces such a shell.", "The remaining notes are on the crystal's structure and ground state.", "The gap in r²SCAN+rVV10 is typically 20 to 30% too narrow, by our tests."], "caution": "Some of these results are doubtful; see the notes after them.", "values": {"host_band_gap_eV": 1.48, "stable_charges": [1, 0, -1], "transition_levels": [{"charges": "+1/0", "above_valence_band_eV": 0.11, "below_conduction_band_eV": 1.36}, {"charges": "0/-1", "above_valence_band_eV": 0.92, "below_conduction_band_eV": 0.55}], "formation_energy_with_fermi_level_at_valence_band_top_eV": {"+1": 1.79, "0": 1.9, "-1": 2.82}, "formation_energy_with_fermi_level_in_mid_gap_eV": 1.9, "growth_for_these_energies": {"favours_the_defect": "most", "chemical_potentials_from_elements_at_0_K_eV": {"Mn": -1.67, "W": -1.64}, "in_equilibrium_with": ["the phases into which the crystal would decompose, in its place", "solid WS₂ from the Materials Project", "solid MoSe₂ from the Materials Project", "solid MnSe₂ (structure by analogy)", "solid Mo₃Se₄S₂ from our own calculations"]}, "unpaired_electrons": {"+1": 0, "0": 1, "-1": 2}, "capture_of_a_carrier": {"charge_before": -1, "captures": "hole", "zero_phonon_line_eV": 0.92, "relaxation_energy_eV": 0.1, "mean_phonon_energy_meV": 17, "huang_rhys_factor": 5.5, "classical_barrier_to_nonradiative_capture_eV": 1.79, "emission_peak_if_radiative_eV": 0.83, "emission_width_at_300_K_eV": 0.17}}, "structure": {"cell": {"a": 3.21, "c": 19.655}, "sites": [["W", "2g", 0, 0, 0.327], ["Mo", "1c", "1/3", "2/3", 0], ["Se", "2g", 0, 0, 0.086], ["S", "2h", "1/3", "2/3", 0.2481], ["S", "2h", "1/3", "2/3", 0.4058]], "relaxed_in": "r²SCAN+rVV10", "starting_structure": "a calculated one from the Alexandria database"}, "ground_state": {"method": "r²SCAN+rVV10", "program": "our DFT code", "energy_above_hull_meV_per_atom": 20, "magnetic_order": "none"}, "notes_on_the_results": {"notes": ["Aligned by the mean electrostatic potential, HSE06's valence-band top lies 0.23 eV below r²SCAN+rVV10's, and its conduction-band bottom 0.12 eV above r²SCAN+rVV10's, whose gap is 1.13 eV with the supercell's settings. These values leave out spin–orbit coupling, which narrows the ground state's gap by 0.05 eV. Unless it is said below, a deep level stays put while those edges move, so its depth changes by that edge's shift.", "At a charge of +1, it has 6 S at 2.31 Å, where W had 6 S at 2.42 Å. At a charge of 0, with one unpaired electron and 63% of the atoms' spin on one Mn, it has 6 S at 2.31 to 2.33 Å, where W had 6 S at 2.42 Å. At a charge of −1, with two unpaired electrons and 73% of the atoms' spin on one Mn, it has 6 S at 2.31 to 2.34 Å, where W had 6 S at 2.42 Å.", "These energies put the crystal 20 meV per atom above its competing phases of other formulas, which is within the functional's error, so it is taken as level with them, which narrows the chemical potentials' range or fixes them.", "At a charge of −1 the defect can capture a hole from the valence-band top, which frees 0.92 eV. The atoms then move, by 2.1 amu^½ Å in mass-weighted distance, and give 0.10 eV to phonons, so the emission peaks at 0.83 eV. By the forces that set off that motion, the phonons' mean energy is 17 meV, and so the Huang–Rhys factor is 5.5. That makes the band 0.10 eV wide at half its height in the cold, and 0.17 eV at 300 K. The two states' parabolas cross 1.8 eV up, which is the classical barrier to capture without light. Any error in HSE06's gap passes into these energies. Stiff modes rule the phonons' mean energy, so the Huang–Rhys factor is a lower bound. This isn't the light of a transition within Mn's own d or f shells, which wasn't calculated. In our tests in GaN, this method's emission peaks were 0.15 to 0.9 eV too low.", "The level (+1/0) lies inside r²SCAN's own valence band, and would leave the gap if it moved with that edge to HSE06's. The level (+1/0) lies so near the valence-band top that the charge +1 may not be stable. Only the nearest neighbours are listed, so longer bonds may be left out."]}, "run_times": {"this_property": ["Our DFT code, r²SCAN single point, 2 runs (9 atoms): 16 s (98 k-points) and 18 s (288 k-points) on 4 vCPUs (AMD EPYC).", "Our DFT code, r²SCAN single point with band energies, 3 runs (9 atoms, 98 k-points): from 13 s (bands at 28 k-points) to 22 s (bands at 67 k-points) on 4 vCPUs (AMD EPYC), summing to 48 s.", "Our DFT code, HSE06 single point with band energies (9 atoms, 162 k-points, bands at 1 k-point): 62 s on 16 vCPUs (Intel Xeon).", "Our DFT code, r²SCAN single point with band energies (9 atoms, 162 k-points, bands at 4 k-points): 8 s on 4 vCPUs (Intel Xeon).", "Our DFT code, r²SCAN DFPT Γ-point phonons, permittivity and Born charges with their ground state (9 atoms, 200 k-points, further k-points of its own for the field's response): 52 s on 16 vCPUs (Intel Xeon).", "pydefect, finite-size charge corrections, 27 runs: 2 to 4 s each on 4 vCPUs, summing to 69 s.", "Its runs, timed or not, include those on the perfect crystal, and any on an element, but not those behind its hull of competing phases."]}}